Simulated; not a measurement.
{"formula": "LiBF4·H2O", "space_group": "Pnna", "property": "effective masses", "method": {"name": "r²SCAN without spin–orbit coupling or phonons, as the bare bands' conductivity masses, averaged over each edge's carriers at 300 K", "program": "The DFT code and BoltzTraP2 26.3.1", "known_error": "We have no test on bands as narrow as its holes', whose masses depend strongly on the functional, and whose real carriers often hop as small polarons, while in our tests the electrons' masses of 12 semiconductors were 8% off HSE06's."}, "notes": ["A carrier's mass is the harmonic mean over directions.", "The distance to the next band is the least at one k-point, among the states within 0.1 eV of the edge.", "A density-of-states mass gives the effective density of states at 300 K, and can lie under the conductivity mass where a band isn't parabolic.", "The remaining notes are on the crystal's structure and ground state.", "The gap in r²SCAN is typically 20 to 30% too narrow, by our tests."], "values": {"electron_mass_mₑ": 0.66, "electron_masses_by_direction_mₑ": {"along c": 0.64, "along a": 0.65, "along b": 0.7}, "electron_density_of_states_mass_mₑ": 0.66, "effective_density_of_conduction_states_at_300_K_per_cm3": 1.3e+19, "conduction_bottom_at": "Γ", "distance_to_the_next_conduction_band_eV": 0.57, "hole_mass_mₑ": 23, "hole_masses_by_direction_mₑ": {"along b": 12, "along c": 38, "along a": 48}, "hole_density_of_states_mass_mₑ": 16, "effective_density_of_valence_states_at_300_K_per_cm3": 1.7e+21, "valence_top_at": "Γ", "distance_to_the_next_valence_band_eV": 0.0}, "structure": {"cell": {"a": 10.081, "b": 13.215, "c": 5.045}, "sites": [["Li", "4c", 0.25, 0, 0.0344], ["Li", "4d", 0.1315, 0.25, 0.25], ["H", "8e", 0.0314, 0.0999, 0.0305], ["H", "8e", 0.1234, 0.1465, 0.8222], ["B", "8e", 0.1284, 0.6252, 0.982], ["O", "8e", 0.1213, 0.1239, 0.0046], ["F", "8e", 0.0144, 0.6854, 0.9909], ["F", "8e", 0.127, 0.5573, 0.1945], ["F", "8e", 0.1302, 0.5713, 0.7416], ["F", "8e", 0.2419, 0.6862, 0.9959]], "relaxed_in": "r²SCAN", "starting_structure": "a calculated one from the Materials Project"}, "ground_state": {"method": "r²SCAN", "program": "dft", "energy_above_hull_meV_per_atom": 0, "magnetic_order": "none"}, "run_times": {"this_property": ["r²SCAN single point with band energies, 6 runs (72 atoms, 16 k-points): from 15 s (bands at 22 k-points) to 74 s (bands at 320 k-points) on 16 vCPUs (AMD EPYC), summing to 4.8 min.", "BoltzTraP2, band interpolation and Boltzmann transport (72 atoms, 10 bands, 268 irreducible k-points): 7 s on 4 vCPUs (AMD EPYC).", "Together these used 77 vCPU-minutes."]}}